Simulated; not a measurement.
{"formula": "La4IrPtI2", "space_group": "P2/m", "property": "orbital make-up of the electronic states", "method": {"name": "r²SCAN+rVV10, with Löwdin's projections of the states", "program": "our DFT code", "known_error": "In our tests on 61 crystals, our DFT code and VASP agreed within 0.05 eV on a centre and 1 point on a share nine times in ten, but another choice of orbitals often changes a share by 10 to 60% of itself, and typically moves a centre by 0.1 eV, or by 0.3 for an early metal's d and 0.7 for a metal's p."}, "notes": ["Our DFT code projects the states on free atoms' orbitals, made orthogonal by Löwdin's method, and our own script averages over energy, so counts and shares are approximate.", "A shell's centre is the mean energy of the middle 80% of its filled states, over all its element's atoms, and its marks are the means around their 10% and 90% points. Its count includes its share of the bonds, so a formally empty shell has one too.", "Energies are from the Fermi level, and states are counted down to −12 eV, or −17 for La 5d and I 5p. A shell may have gaps between its marks, so its centre is a mean and needn't be a level. Weight in a distant band can pull a mark far out, and the centre too.", "Densities of states are of both spins, and are converged to about 5%, except beside narrow peaks and in dips. Those at the Fermi level are averaged over about 0.1 eV, so beside a steep edge they take in its tail.", "The rest of the states lies in shells that aren't named, such as most elements' outer s, or in no orbital, as between the atoms. Most metals' empty p shells aren't projected on, so their neighbours' counts and shares take in part of that weight.", "The d shell of La is wide enough to take in part of the neighbours' states, so its weight in the filled states and at the Fermi level can be too high.", "The f shell of La is empty in the free atom, so its count is mixed in from other states, and its weight in the filled states and at the Fermi level depends much on the projection.", "These states are calculated without spin–orbit coupling, which would split I 5p, Ir 5d and Pt 5d."], "structure": {"cell": {"a": 7.352, "b": 4.282, "c": 8.509, "beta": 106.61}, "sites": [["La", "2m", 0.2617, 0, 0.8123], ["La", "2n", 0.2255, 0.5, 0.1878], ["Ir", "1a", 0, 0, 0], ["Pt", "1e", 0.5, 0.5, 0], ["I", "1f", 0, 0.5, 0.5], ["I", "1g", 0.5, 0, 0.5]], "relaxed_in": "r²SCAN+rVV10", "starting_structure": "a calculated one from the Alexandria database"}, "values": {"filled_shells": {"La 5d": {"electrons_per_atom": 2.1, "centre_eV": -2.68, "lower_mark_eV": -5.2, "upper_mark_eV": -0.4}, "La 4f": {"electrons_per_atom": 0.2, "centre_eV": -2.71, "lower_mark_eV": -4.2, "upper_mark_eV": -0.3}, "Ir 5d": {"electrons_per_atom": 7.9, "centre_eV": -2.96, "lower_mark_eV": -3.5, "upper_mark_eV": -2.6}, "Pt 5d": {"electrons_per_atom": 8.8, "centre_eV": -4.0, "lower_mark_eV": -4.4, "upper_mark_eV": -3.5}, "I 5p": {"electrons_per_atom": 5.3, "centre_eV": -5.05, "lower_mark_eV": -5.8, "upper_mark_eV": -3.9}}, "states_at_the_fermi_level_per_eV_per_atom": 0.6, "mean_states_per_eV_per_atom_in_ranges_from_the_fermi_level": {"−1.5 to 0 eV": 0.41, "−0.3 to 0 eV": 0.44, "0 to 0.3 eV": 0.81, "0 to 1.5 eV": 0.98}, "shares_at_the_fermi_level_percent": {"La 5d": 66, "La 4f": 8, "I 5p": 2, "Ir 5d": 1, "Pt 5d": 1, "the rest": 22}, "states_at_the_fermi_level_per_eV_per_atom_of_its_element": {"La 5d": 0.79, "La 4f": 0.1, "Ir 5d": 0.047, "Pt 5d": 0.034, "I 5p": 0.049}}, "ground_state": {"method": "r²SCAN+rVV10", "program": "our DFT code", "energy_above_hull_meV_per_atom": 0, "magnetic_order": "none"}, "notes_on_the_results": {"notes": ["Within 1.5 eV of the Fermi level the density of states, per eV and atom and averaged over about 0.1 eV, is highest (2.16) at the upper end of that range. Within 1.5 eV of the Fermi level it is lowest (0.088) at the lower end of that range."]}, "run_times": {"this_property": ["Our DFT code, r²SCAN+rVV10 single point with density of states (8 atoms, 200 k-points, 1,200-point k-mesh for the density of states): 56 s on 16 vCPUs (Intel Xeon)."]}}